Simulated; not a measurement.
{"material": "amorphous Ba₀.₆Ta₀.₄O₁.₆ on monolayer MoSe₂", "family": "amorphous insulators on monolayer channels", "design": {"channel": "MoSe2", "host": "Ba", "guest": "Ta", "share": 0.4, "nitrogen": 0}, "what": "one periodic stack of amorphous Ba₀.₆Ta₀.₄O₁.₆ and monolayer MoSe₂, with two interfaces", "formula": "Ba27Mo12Ta18H8O76Se24", "method": "A stack is periodic, with one perfect trigonal prismatic sheet of 12 formula units between the two faces of a film of the insulator. The film was melted and quenched alone by the learned potential PET-MAD, with every mass set to 25 u, and four hydrogens on each face, which extra anions balance (two H₂O in an oxide). Restraints kept it within 21 Å, the anions apart, and each hydrogen on an anion near its face. That potential, with D3's dispersion, laid the sheet on the film and set the stack's height. Then r²SCAN+rVV10 relaxed its atoms for up to about eight steps at Γ, and r²SCAN at one other k-point lined up the sheet and the film's middle by the potentials at their atoms. The insulator's edges are medians over 6 cells of the glass alone, which PET-MAD quenched and r²SCAN relaxed. They are from PBE0 with 1/ε∞ of exact exchange, in one snapshot of PET-MAD's zero-point and 300 K vibrations. The sheet is cut from the 2H crystal, as r²SCAN+rVV10 relaxes that. Its edges are the free sheet's in HSE06, each moved as spin–orbit coupling moves r²SCAN's. The code is our DFT code, but for the crystal, the spin–orbit shifts and the glass's ε∞, which are VASP's.", "check_against_measurements": {"summary": "This method failed its check, against 20 barriers for holes by photoemission on MoS₂ and WS₂ of one or more layers. A change of insulator was 1.31 eV off (root mean square), where 0.5 was allowed and predicting no change gives 1.28. The values were 1.0 eV off, and the worst, one each of TiO₂ and ZnO, 2.5 eV. Three changes of channel on silica were 0.95 eV off, against 0.57. Six conduction edges by internal photoemission were from 0.4 eV too low to 1.4 eV too high. These figures are from before hydrogen was tethered to the anions in the melt. The channel's gap, which the barrier for electrons subtracts, is unchecked, as are the density, the permittivity and the bonds.", "properties": {}}, "caveats": ["The barriers rest on the dipoles of the film's faces, which the potential and the assumed amount of hydrogen set, and the standard errors leave that out. The potential feels no long-range field, and nothing keeps a film unpolarised. So a stack's barriers are for the film's middle, between faces whose own can differ by 2 eV. An insulator that is grown on a sheet may meet it quite differently, and its screening of the sheet's gap isn't included.", "A stack has a gap if r²SCAN gives it over 0.3 eV at its one k-point. The others are averaged in, and the mean is unsound if they are the majority.", "By our own rule, a cell is partly crystallised if its cations' strongest Bragg peak is over half a perfect crystal's. Glassy ones have 0.15 to 0.4 of it, and some lie between.", "The hybrid's gaps of these glasses can miss those of real films by about 2 eV either way. Silica's is 9.9 eV against a measured 8.9 (Afanas'ev and Stesmans, 2000).", "The quick quench leaves defects in some films, such as molecules of water, or silicon with under four anions."], "this_stack": {"electron_barrier_ev": 3.501, "hole_barrier_ev": 0.612, "r2scan_gap_at_one_k_point_ev": 0.562}, "mean_of_all_stacks": {"electron_barrier_ev": 3.203, "hole_barrier_ev": 0.907, "percent_with_a_gap": 100.0}, "partly_crystallised": false, "strongest_bragg_peak_of_the_cations": 0.321, "closest_pair_across_without_hydrogen": {"atoms": "Se–O", "angstrom": 2.99}, "hydrogens_on_no_anion": 0, "oxygens_with_two_or_more_hydrogens": 0, "quench_ps": 15.3, "structure_from_learned_potential": {"lattice_angstrom": [[11.46, 0.0, 0.0], [-5.73, 9.924, 0.0], [0.0, 0.0, 28.563]], "sites_fractional": [["Mo", 0.1788, 0.6538, 0.0588], ["Se", 0.844, 0.3211, 0.001], ["Se", 0.8444, 0.3193, 0.1161], ["Mo", 0.344, 0.9847, 0.0588], ["Se", 0.0105, 0.6535, 0.0028], ["Se", 0.0115, 0.6538, 0.1172], ["Mo", 0.1752, 0.1524, 0.0588], ["Se", 0.8425, 0.8194, 0.0008], ["Se", 0.8397, 0.8193, 0.1154], ["Mo", 0.3433, 0.4877, 0.0585], ["Se", 0.0102, 0.153, 0.0003], ["Se", 0.0096, 0.1534, 0.1167], ["Mo", 0.5105, 0.82, 0.058], ["Se", 0.1769, 0.4873, 0.0003], ["Se", 0.1769, 0.4869, 0.1162], ["Mo", 0.5104, 0.3196, 0.0593], ["Se", 0.1758, 0.9849, 0.0013], ["Se", 0.178, 0.9866, 0.116], ["Mo", 0.6743, 0.6522, 0.0587], ["Se", 0.3428, 0.3191, 0.0016], ["Se", 0.3424, 0.32, 0.1167], ["Mo", 0.8426, 0.9878, 0.0583], ["Se", 0.5095, 0.6523, 1.0], ["Se", 0.5084, 0.6534, 0.1162], ["Mo", 0.677, 0.153, 0.0585], ["Se", 0.3433, 0.8198, 0.0], ["Se", 0.3448, 0.8195, 0.1166], ["Mo", 0.8428, 0.4862, 0.0597], ["Se", 0.5088, 0.1523, 0.0012], ["Se", 0.5104, 0.1524, 0.1168], ["Mo", 0.0089, 0.8195, 0.0591], ["Se", 0.6765, 0.4866, 0.0015], ["Se", 0.676, 0.4867, 0.1172], ["Mo", 0.0108, 0.3202, 0.0584], ["Se", 0.6769, 0.9874, 0.0], ["Se", 0.6763, 0.9869, 0.1163], ["O", 0.6168, 0.5942, 0.5958], ["O", 0.8042, 0.2893, 0.3397], ["O", 0.7482, 0.3068, 0.2313], ["Ta", 0.123, 0.7883, 0.3591], ["O", 0.359, 0.8118, 0.5568], ["O", 0.2809, 0.1055, 0.2254], ["Ba", 0.0675, 0.3663, 0.5078], ["Ba", 0.287, 0.8831, 0.4685], ["Ba", 0.7394, 0.7613, 0.671], ["O", 0.8111, 0.1132, 0.8119], ["O", 0.7299, 0.2429, 0.4343], ["Ba", 0.6392, 0.2507, 0.8121], ["O", 0.8226, 0.9295, 0.5228], ["O", 0.1963, 0.9531, 0.5744], ["O", 0.2874, 0.8444, 0.2242], ["Ba", 0.3203, 0.6703, 0.8431], ["O", 0.7692, 0.9625, 0.7283], ["Ba", 0.9092, 0.2389, 0.7068], ["Ba", 0.3816, 0.693, 0.2655], ["Ta", 0.7047, 0.4217, 0.6822], ["O", 0.3322, 0.3895, 0.4133], ["O", 0.5507, 0.6992, 0.5203], ["O", 0.8583, 0.6562, 0.2358], ["O", 0.5943, 0.1335, 0.5584], ["Ta", 0.2047, 0.9058, 0.8677], ["O", 0.049, 0.8856, 0.7077], ["O", 0.3294, 0.5379, 0.6918], ["Ta", 0.1817, 0.087, 0.5428], ["O", 0.8354, 0.1648, 0.5387], ["O", 0.3662, 0.9267, 0.8458], ["Ba", 0.4959, 0.4281, 0.4802], ["O", 0.0904, 0.1586, 0.7359], ["O", 0.4854, 0.5343, 0.8256], ["O", 0.1858, 0.3169, 0.8366], ["O", 0.2723, 0.6171, 0.4825], ["O", 0.564, 0.0262, 0.7598], ["O", 0.438, 0.83, 0.4048], ["Ta", 0.5915, 0.836, 0.3847], ["Ta", 0.3781, 0.6706, 0.535], ["O", 0.5843, 0.4195, 0.3988], ["O", 0.3396, 0.4913, 0.3207], ["O", 0.4686, 0.0735, 0.2868], ["Ba", 0.1583, 0.2701, 0.2782], ["O", 0.194, 0.6997, 0.3245], ["O", 0.7515, 0.6235, 0.5059], ["Ta", 0.8793, 0.2384, 0.388], ["Ba", 0.9456, 0.509, 0.2814], ["Ba", 0.7528, 0.7335, 0.3055], ["O", 0.6211, 0.9995, 0.4811], ["O", 0.6016, 0.8642, 0.3208], ["Ta", 0.7264, 0.722, 0.5512], ["O", 0.7588, 0.3611, 0.733], ["Ba", 0.0343, 0.6933, 0.6063], ["O", 0.6823, 0.3107, 0.6301], ["O", 0.0329, 0.5205, 0.834], ["Ta", 0.6787, 0.9669, 0.78], ["O", 0.0141, 0.2297, 0.3536], ["O", 0.1376, 0.4712, 0.2393], ["Ta", 0.6689, 0.658, 0.8183], ["O", 0.6064, 0.8072, 0.8171], ["O", 0.1051, 0.7032, 0.4173], ["O", 0.1321, 0.7539, 0.9044], ["O", 0.1014, 0.8678, 0.8132], ["O", 0.1627, 0.0399, 0.4814], ["O", 0.7034, 0.8864, 0.5996], ["O", 0.9424, 0.0635, 0.2542], ["Ba", 0.8425, 0.5294, 0.4301], ["O", 0.0496, 0.1322, 0.5618], ["O", 0.7408, 0.5434, 0.8284], ["O", 0.4735, 0.1554, 0.4697], ["O", 0.8148, 0.1619, 0.624], ["O", 0.8826, 0.7934, 0.5883], ["O", 0.1354, 0.9036, 0.2965], ["O", 0.8426, 0.5942, 0.6733], ["Ta", 0.7826, 0.9956, 0.4671], ["O", 0.0543, 0.506, 0.7054], ["Ta", 0.783, 0.2806, 0.5797], ["O", 0.2421, 0.9619, 0.385], ["O", 0.945, 0.1462, 0.4497], ["Ba", 0.3207, 0.9755, 0.7535], ["Ba", 0.1583, 0.1388, 0.3994], ["Ta", 0.6314, 0.173, 0.4907], ["O", 0.9564, 0.0431, 0.6452], ["Ba", 0.9553, 0.645, 0.7614], ["Ba", 0.3875, 0.4075, 0.6221], ["Ta", 0.0901, 0.0525, 0.6864], ["O", 0.2, 0.0571, 0.8896], ["O", 0.6431, 0.3232, 0.8987], ["Ba", 0.2395, 0.5589, 0.3925], ["Ba", 0.4149, 0.9988, 0.6153], ["O", 0.9498, 0.4336, 0.5842], ["Ta", 0.4559, 0.4411, 0.3565], ["O", 0.3399, 0.2482, 0.5491], ["O", 0.403, 0.2042, 0.7981], ["O", 0.5446, 0.6529, 0.3788], ["Ta", 0.236, 0.6292, 0.7031], ["O", 0.267, 0.1398, 0.6673], ["Ba", 0.5294, 0.3167, 0.2478], ["Ta", 0.2962, 0.9776, 0.261], ["O", 0.274, 0.7116, 0.7617], ["Ba", 0.9995, 0.9215, 0.2171], ["Ba", 0.5201, 0.1652, 0.3735], ["Ba", 0.8848, 0.5567, 0.8963], ["Ba", 0.3493, 0.3656, 0.7546], ["Ba", 0.0208, 0.0553, 0.8224], ["O", 0.7574, 0.3502, 0.5191], ["O", 0.9342, 0.6935, 0.3492], ["Ba", 0.7349, 0.0705, 0.2667], ["O", 0.8017, 0.7853, 0.8674], ["O", 0.3629, 0.2599, 0.3329], ["O", 0.7328, 0.6965, 0.759], ["O", 0.5878, 0.4949, 0.3049], ["O", 0.734, 0.0395, 0.394], ["Ba", 0.3939, 0.3029, 0.8782], ["Ta", 0.8572, 0.0446, 0.5857], ["O", 0.7348, 0.844, 0.4317], ["O", 0.2853, 0.5165, 0.5703], ["O", 0.6397, 0.8062, 0.2307], ["O", 0.2597, 0.7683, 0.6632], ["O", 0.5512, 0.4277, 0.6942], ["O", 0.9908, 0.3998, 0.4211], ["H", 0.7722, 0.3169, 0.1987], ["H", 0.8107, 0.614, 0.2074], ["H", 0.1227, 0.4669, 0.2061], ["H", 0.6505, 0.7918, 0.1982], ["H", 0.0102, 0.4398, 0.8167], ["H", 0.1258, 0.3465, 0.848], ["H", 0.7675, 0.8301, 0.8868], ["H", 0.6311, 0.2635, 0.9242]]}, "structure_after_r2scan": {"lattice_angstrom": [[11.46, 0.0, 0.0], [-5.73, 9.924, 0.0], [0.0, 0.0, 28.563]], "sites_fractional": [["Mo", 0.1991, 0.6092, 0.0618], ["Se", 0.8649, 0.277, 0.0036], ["Se", 0.866, 0.2742, 0.1198], ["Mo", 0.3649, 0.9418, 0.0621], ["Se", 0.0315, 0.6079, 0.0044], ["Se", 0.0336, 0.6102, 0.1209], ["Mo", 0.1986, 0.1084, 0.0617], ["Se", 0.8658, 0.7753, 0.0031], ["Se", 0.8628, 0.7751, 0.1183], ["Mo", 0.365, 0.4422, 0.0609], ["Se", 0.033, 0.1094, 0.0027], ["Se", 0.0315, 0.1096, 0.1192], ["Mo", 0.5312, 0.7757, 0.061], ["Se", 0.1983, 0.4429, 0.0029], ["Se", 0.1992, 0.442, 0.1194], ["Mo", 0.5311, 0.2747, 0.0622], ["Se", 0.1987, 0.9421, 0.0037], ["Se", 0.1991, 0.9419, 0.1202], ["Mo", 0.6967, 0.6087, 0.0613], ["Se", 0.3652, 0.2742, 0.0035], ["Se", 0.3644, 0.2761, 0.1199], ["Mo", 0.8648, 0.9433, 0.0607], ["Se", 0.5315, 0.6089, 0.0025], ["Se", 0.53, 0.6086, 0.1194], ["Mo", 0.6979, 0.1092, 0.0615], ["Se", 0.364, 0.7758, 0.0032], ["Se", 0.3662, 0.7754, 0.1202], ["Mo", 0.8657, 0.4426, 0.063], ["Se", 0.5307, 0.1086, 0.0036], ["Se", 0.5314, 0.108, 0.1207], ["Mo", 0.0327, 0.7757, 0.0617], ["Se", 0.6985, 0.4416, 0.0048], ["Se", 0.6972, 0.4431, 0.1204], ["Mo", 0.0322, 0.2759, 0.0611], ["Se", 0.6979, 0.9432, 0.0028], ["Se", 0.698, 0.9424, 0.1194], ["O", 0.6465, 0.6157, 0.6003], ["O", 0.8028, 0.2872, 0.3379], ["O", 0.7527, 0.3158, 0.2273], ["Ta", 0.1255, 0.7964, 0.3556], ["O", 0.3392, 0.8238, 0.5541], ["O", 0.2902, 0.1103, 0.2184], ["Ba", 0.0644, 0.3709, 0.5087], ["Ba", 0.2884, 0.8907, 0.465], ["Ba", 0.7402, 0.788, 0.6731], ["O", 0.8202, 0.1338, 0.8012], ["O", 0.7253, 0.2456, 0.4341], ["Ba", 0.6378, 0.2843, 0.8066], ["O", 0.794, 0.942, 0.5233], ["O", 0.2014, 0.0048, 0.5928], ["O", 0.3135, 0.8571, 0.2168], ["Ba", 0.3189, 0.6739, 0.8365], ["O", 0.7094, 0.9705, 0.7196], ["Ba", 0.8975, 0.2456, 0.704], ["Ba", 0.3752, 0.6876, 0.2652], ["Ta", 0.7102, 0.4543, 0.6769], ["O", 0.3322, 0.3954, 0.4123], ["O", 0.5364, 0.6965, 0.5298], ["O", 0.8555, 0.6561, 0.2341], ["O", 0.5797, 0.1525, 0.5556], ["Ta", 0.175, 0.9105, 0.8749], ["O", 0.0769, 0.9229, 0.7037], ["O", 0.3429, 0.5678, 0.6897], ["Ta", 0.172, 0.1029, 0.5468], ["O", 0.8191, 0.1787, 0.5348], ["O", 0.326, 0.9066, 0.8545], ["Ba", 0.5034, 0.4522, 0.4771], ["O", 0.0767, 0.1659, 0.7341], ["O", 0.4831, 0.5566, 0.8143], ["O", 0.1831, 0.3487, 0.8345], ["O", 0.2708, 0.6206, 0.4827], ["O", 0.5427, 0.0404, 0.7752], ["O", 0.4261, 0.8323, 0.4004], ["Ta", 0.5829, 0.8406, 0.3834], ["Ta", 0.3648, 0.681, 0.5373], ["O", 0.5872, 0.4318, 0.3953], ["O", 0.3297, 0.4888, 0.3201], ["O", 0.4822, 0.089, 0.2815], ["Ba", 0.1536, 0.2648, 0.282], ["O", 0.1892, 0.6983, 0.322], ["O", 0.7624, 0.6538, 0.5069], ["Ta", 0.8788, 0.243, 0.3885], ["Ba", 0.9419, 0.5116, 0.283], ["Ba", 0.7467, 0.7427, 0.3034], ["O", 0.5925, 0.0073, 0.4803], ["O", 0.6, 0.8718, 0.3191], ["Ta", 0.728, 0.7442, 0.5522], ["O", 0.7561, 0.3822, 0.7267], ["Ba", 0.0367, 0.7286, 0.6028], ["O", 0.6785, 0.3405, 0.6248], ["O", 0.0185, 0.5411, 0.8359], ["Ta", 0.666, 0.9829, 0.7799], ["O", 0.0151, 0.2304, 0.3569], ["O", 0.1254, 0.4625, 0.2406], ["Ta", 0.6681, 0.679, 0.8165], ["O", 0.6122, 0.8314, 0.8208], ["O", 0.1044, 0.7096, 0.4137], ["O", 0.0829, 0.7751, 0.9176], ["O", 0.0735, 0.873, 0.82], ["O", 0.1497, 0.021, 0.49], ["O", 0.688, 0.9051, 0.6034], ["O", 0.9333, 0.0491, 0.2581], ["Ba", 0.8448, 0.54, 0.4298], ["O", 0.0329, 0.1444, 0.5585], ["O", 0.733, 0.5565, 0.8215], ["O", 0.4605, 0.1739, 0.4639], ["O", 0.8045, 0.1839, 0.6199], ["O", 0.8911, 0.8475, 0.5861], ["O", 0.1551, 0.9092, 0.2899], ["O", 0.8557, 0.6259, 0.6725], ["Ta", 0.7597, 0.0114, 0.4671], ["O", 0.0564, 0.5102, 0.7047], ["Ta", 0.7746, 0.3029, 0.5744], ["O", 0.2381, 0.9707, 0.3822], ["O", 0.9316, 0.1525, 0.4494], ["Ba", 0.3009, 0.9829, 0.7611], ["Ba", 0.1592, 0.1429, 0.4074], ["Ta", 0.6139, 0.1875, 0.4881], ["O", 0.9502, 0.0699, 0.6453], ["Ba", 0.9554, 0.6634, 0.7598], ["Ba", 0.401, 0.4403, 0.6168], ["Ta", 0.0971, 0.0823, 0.6813], ["O", 0.1936, 0.077, 0.8911], ["O", 0.6208, 0.3331, 0.8968], ["Ba", 0.2348, 0.5617, 0.3918], ["Ba", 0.4278, 0.0034, 0.6166], ["O", 0.9414, 0.4555, 0.5758], ["Ta", 0.452, 0.4445, 0.3548], ["O", 0.3173, 0.2754, 0.5416], ["O", 0.3902, 0.2194, 0.7978], ["O", 0.5392, 0.6587, 0.3768], ["Ta", 0.234, 0.6429, 0.6998], ["O", 0.274, 0.208, 0.6688], ["Ba", 0.5362, 0.3305, 0.2458], ["Ta", 0.3135, 0.987, 0.2537], ["O", 0.2669, 0.7281, 0.7583], ["Ba", 0.0049, 0.9222, 0.2195], ["Ba", 0.5197, 0.1717, 0.3702], ["Ba", 0.8594, 0.5731, 0.8962], ["Ba", 0.3427, 0.3784, 0.7468], ["Ba", 0.0189, 0.0775, 0.819], ["O", 0.7366, 0.3682, 0.5145], ["O", 0.9387, 0.7108, 0.345], ["Ba", 0.73, 0.0759, 0.2658], ["O", 0.7543, 0.7502, 0.8795], ["O", 0.3626, 0.2638, 0.332], ["O", 0.7711, 0.7637, 0.7649], ["O", 0.5791, 0.504, 0.3015], ["O", 0.7238, 0.0439, 0.3938], ["Ba", 0.3815, 0.3199, 0.874], ["Ta", 0.8427, 0.0576, 0.5849], ["O", 0.7053, 0.8479, 0.4375], ["O", 0.2657, 0.5345, 0.5748], ["O", 0.6269, 0.7962, 0.2278], ["O", 0.2493, 0.7756, 0.6588], ["O", 0.5642, 0.4687, 0.6943], ["O", 0.9853, 0.4081, 0.4199], ["H", 0.7921, 0.3327, 0.1965], ["H", 0.8112, 0.6074, 0.2059], ["H", 0.0962, 0.4438, 0.2085], ["H", 0.6416, 0.7672, 0.1979], ["H", 0.9994, 0.4603, 0.819], ["H", 0.109, 0.3618, 0.8434], ["H", 0.7311, 0.8114, 0.8943], ["H", 0.6021, 0.2603, 0.918]]}, "definitions": "The barrier for holes is the channel's valence edge less the insulator's, and that for electrons is the insulator's conduction edge less the channel's. By our own rule, the glass's valence edge passes over one filled level for every 20 anions, which in oxides usually puts it 0.2 to 0.7 eV under the highest, and with nitrogen can put it further. Its conduction edge passes over up to as many empty levels that are spread over fewer than ten atoms.", "run_times": ["r²SCAN and HSE06 on the channel in our DFT code, 2 runs (3 to 12 atoms): 10 to 58 s each on 16 vCPUs (AMD EPYC).", "melt, quench and vibrations of the glass with PET-MAD, 6 runs (91 atoms): 1,327 to 1,896 s each on 4 vCPUs (AMD EPYC).", "r²SCAN relaxation of the glass in our DFT code, 6 runs (91 atoms): 195 to 1,430 s each on 16 vCPUs (AMD EPYC, Intel Xeon).", "levels of the glass in our DFT code, once with HSE06 and twice with dielectric-dependent PBE0, 6 runs (91 atoms): 225 to 419 s each on 16 vCPUs (AMD EPYC).", "melt and quench of the film with PET-MAD, 16 runs (129 atoms): 1,557 to 2,532 s each on 4 vCPUs (AMD EPYC).", "relaxation of the sheet on the film with PET-MAD and D3, 16 runs (165 atoms): 388 to 920 s each on 4 vCPUs (AMD EPYC).", "r²SCAN+rVV10 relaxation of the stack in our DFT code, 16 runs (165 atoms): 110 to 252 s each on 16 vCPUs (AMD EPYC, Intel Xeon)."]}